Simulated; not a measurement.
{"step": "RhH(PF3)* → RhH* + PF3*", "face": "RhAl(110)", "about": "Part of a network of reactions for the thermal atomic layer deposition of RhAl on itself. The slab was cut from the crystal at rev-vdW-DF2's lattice (a = 2.990 Å), and is 6.4 Å thick, with its lowest 50% of atoms held and Al and Rh outermost. In rev-vdW-DF2 it had the lowest surface energy of 8 endings of 5 low-index faces that aren't polar, each in its smallest cell, at chemical potentials midway between those of the film's equilibria with its two neighbouring solids. In rev-vdW-DF2's tests of this slab with Cl, CO and an adatom, a finer k-mesh than the energies' moved an energy of adsorption by up to 0.04 eV (2.3%), a wider cell (where the site was the same) by 0.009 eV (0.5%), and more held layers by 0.06 eV (3.7%), where the percentages are of those energies' mean size.", "method": "Plane-wave PAW DFT in our DFT code. rev-vdW-DF2 made the structures and vibrations, from starts that learned potentials proposed, and r²SCAN+rVV10, optB88-vdW and RPBE are single points on those structures. optB88-vdW is close kin to rev-vdW-DF2, so their agreement shows little, and RPBE has no dispersion, so it binds large fragments too weakly. A star marks what is adsorbed. Each fragment is alone in its cell on a clean face, where a film that grows is crowded and rough. Energies are electronic, with no zero-point energy unless they say so. The slab is Al32Rh32, with its lowest 32 atoms held, in a cell of 1.01 nm² by 22.5 Å, with a dipole correction. Its k-mesh is 2×2 shifted for structures and 3×3 for energies, which are extrapolated from a Gaussian smearing of 0.2 eV. Each energy had a search for lower electronic states. rev-vdW-DF2's also tested for a magnet, and the other methods have spin only where it found one. Wavenumbers are with the slab held still, so by the reduced mass the stretch of a bond to one of its atoms is too low, by up to about half where that atom is much the lighter. Reactants and products are each at their lowest found, and apart, from runs that aren't among those timed here. Atoms count as bonded within 1.22 times the sum of their covalent radii plus 0.1 Å, and hollows of different stacking aren't told apart.", "search": "The learned potential PET-MAD began 18 scans and 40 guesses with the bonds half made, and refined the lowest, which it also tried at 24 other places. Another learned potential climbed from 32 copies of the lowest tops. DFT tried 2 of the lowest paths, and a lower one may exist. Moves between sites and conformers are taken to be faster than the step. One calculator jumped between all these structures, which is the likely cause of any warning on its trajectory's energy.", "known_errors": ["Against 15 barriers of small molecules on Ru, Rh, Ir and NiAl, derived from measurements (three are those of functionals that match molecular beams, one of them RPBE), the mean absolute error was 0.41 eV (46% of the mean size) in rev-vdW-DF2, 0.50 (55%) in r²SCAN+rVV10, 0.35 (39%) in optB88-vdW and 0.16 (18%) in RPBE. On average rev-vdW-DF2 put the 7 from the gas 0.56 eV (77%) too low, the 5 splittings on the surface 0.29 eV (31%) too low and the 3 recombinations 0.28 eV (22%) too high. In rev-vdW-DF2, 29 differences between them of over 0.2 eV (0.87 on average) were 58% off, and 86% had the right sign. So rev-vdW-DF2 missed our pass mark (0.2 eV and 25%, with differences under 50% off and 85% right in sign). RPBE met it. Trends between faces are barely tested. No measured case had a halogen, a precursor or a large ligand, or was on Mo or a silicide.", "In all 26 whole reactions that were checked against tabulated enthalpies (of metal halides, carbonyls and RuO₄), all four methods put the way from the gaseous precursor to the film too far uphill, by a mean 1.6 to 1.9 eV a molecule (47% to 57% of the mean size). Their spread doesn't show this error, and how it's shared among the steps is unknown.", "A random 162 steps were searched again on PET-MAD alone, about three times as hard and from another seed. In rev-vdW-DF2 its top was over 0.1 eV lower (about 14% of a typical barrier) in 24, and that much higher in 11. Only 10 of the lower ones were converged saddles that lead to the products, and those were at most 0.5 eV lower.", "As a test of the program alone, VASP made r²SCAN+rVV10 single points on the same structures for 1099 steps of smaller fragments without spin. Its barriers differed from our DFT code's by a mean 0.004 eV (0.6% of their mean size), and by at most 0.03."], "top_above_the_reactants_eV": {"rev-vdW-DF2": 0.96, "r²SCAN+rVV10": 0.98, "optB88-vdW": 0.97, "RPBE": 0.98, "range": "0.02 eV, 2% of their mean size (0.02 eV without RPBE)"}, "reaction_energy_eV": {"rev-vdW-DF2": 0.29, "r²SCAN+rVV10": 0.27, "optB88-vdW": 0.31, "RPBE": 0.28, "range": "0.04 eV, 14% of their mean size (0.04 eV without RPBE)", "signs": "agree"}, "rates": {"about": "By transition-state theory, at kT/h over the highest in free energy of the top and the two sides, with no tunnelling, diffusion or count of equivalent paths. Where two fragments meet, a constant is per site, and is to be multiplied by both coverages. The adsorbate's atoms vibrate harmonically on a rigid slab, with imaginary modes and those under 50 cm⁻¹ raised to that, which understates the entropy of what is loosely bound.", "°C": [200, 300, 400], "forward": {"rev-vdW-DF2_zero_point_change_to_the_top_eV": -0.03, "rev-vdW-DF2_prefactor_over_the_top_at_300_°C_per_s": "3.5e+12", "log10_rate_constant_per_s": {"rev-vdW-DF2": [2.6, 4.4, 5.6], "r²SCAN+rVV10": [2.4, 4.2, 5.5], "optB88-vdW": [2.4, 4.2, 5.5], "RPBE": [2.4, 4.2, 5.4], "range": [0.2, 0.2, 0.2], "range_without_RPBE": [0.2, 0.2, 0.1]}}, "backward": {"rev-vdW-DF2_zero_point_change_to_the_top_eV": -0.02, "rev-vdW-DF2_prefactor_over_the_top_at_300_°C_per_s": "2.7e+12", "log10_rate_constant_per_s": {"rev-vdW-DF2": [5.5, 6.7, 7.6], "r²SCAN+rVV10": [5.1, 6.4, 7.3], "optB88-vdW": [5.5, 6.8, 7.6], "RPBE": [5.1, 6.4, 7.3], "range": [0.4, 0.4, 0.3], "range_without_RPBE": [0.4, 0.4, 0.3]}}}, "in_rev-vdW-DF2": {"apart": {"RhH(PF3)*": "Rh to 2 Al and 2 Rh; H to 1 Rh", "RhH*": "Rh to 2 Al and 2 Rh; H to 1 Rh", "PF3*": "P to 1 Rh"}, "along_the_path": {"before": {"eV_against_the_top_on_the_structures_mesh": -0.64, "parting_Rh1–F2_Å": 2.52, "bonded": "Rh to 2 Al and 2 Rh; P to 1 Rh; H to 1 Rh"}, "top": {"eV_against_the_top_on_the_structures_mesh": 0.0, "parting_Rh1–F2_Å": 3.44, "bonded": "Rh to 2 Al and 2 Rh; P to 1 Rh; H to 1 Rh"}, "after": {"eV_against_the_top_on_the_structures_mesh": -0.01, "parting_Rh1–F2_Å": 3.64, "bonded": "Rh to 1 Al and 2 Rh; P to 1 Rh; H to 1 Rh"}}, "at_the_top": {"bonds_to_the_slab_Å": {"Rh1–Al(s)": [2.3, 3.08], "Rh1–Rh(s)": [2.53, 2.99], "P3–Rh(s)": [2.18], "H6–Rh(s)": [1.83]}, "own_bonds_Å": {"F2–P3": 1.58, "P3–F4": 1.59, "P3–F5": 1.59, "Rh1–H6": 1.69}, "bader_charge_e": -0.72, "bader_charges_e": {"Rh1": -0.52, "F2": -0.81, "P3": 2.37, "F4": -0.81, "F5": -0.81, "H6": -0.14}, "work_function_eV": {"clean": 5.05, "with_it": 4.99}, "d_band_centre_of_the_bonded_atoms_when_clean_eV": -1.61, "largest_move_of_a_slab_atom_Å": 0.2, "wavenumbers_cm-1": "24i 23 42 50 108 177 187 189 199 264 345 350 488 792 798 801 989 1284", "structure_Å": "Rh1 0.00 0.00 1.81; F2 -3.01 1.16 3.00; P3 -3.75 0.03 2.17; F4 -5.12 0.09 2.99; F5 -3.13 -1.21 2.95; H6 -0.11 -1.67 1.62; Al(s) -1.26 0.14 -0.11; Al(s) 0.57 2.47 0.05; Rh(s) -0.21 -2.30 -0.10; Rh(s) 1.54 0.03 -0.20; Rh(s) -3.80 0.09 0.00"}}, "run_times": ["a search for a fragment's poses with the learned potential PET-MAD (70 atoms): 207 s on 16 vCPUs (AMD EPYC).", "a search for a step's saddles with the learned potential PET-MAD (70 atoms): 879 s on 16 vCPUs (AMD EPYC).", "rev-vdW-DF2 search for a saddle and its ends in our DFT code, with the learned potential PET-MAD choosing the steps, 4 runs (70 atoms): 117 to 367 s each on 16 vCPUs (AMD EPYC).", "rev-vdW-DF2 relaxation of a slab in our DFT code (64 atoms): 21 s on 16 vCPUs (AMD EPYC).", "rev-vdW-DF2 single point on a slab in our DFT code, with a search for lower electronic states, 3 runs (64 to 70 atoms): 12 to 152 s each on 16 vCPUs (AMD EPYC).", "r²SCAN+rVV10 single point on a slab in our DFT code, with a search for lower electronic states, 2 runs (64 to 70 atoms): 55 to 280 s each on 16 vCPUs (AMD EPYC, Intel Xeon).", "optB88-vdW single point on a slab in our DFT code, with a search for lower electronic states, 2 runs (64 to 70 atoms): 19 to 111 s each on 16 vCPUs (AMD EPYC, Intel Xeon).", "RPBE single point on a slab in our DFT code, with a search for lower electronic states, 2 runs (64 to 70 atoms): 16 to 25 s each on 16 vCPUs (AMD EPYC, Intel Xeon).", "searches for saddles and their ends with a learned potential, and not DFT (70 atoms): 14 s on one shared H100.", "rev-vdW-DF2 force constants of an adsorbate by finite differences in our DFT code (70 atoms): 494 s on 16 vCPUs (Intel Xeon)."]}